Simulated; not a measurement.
{"formula": "Yb2CdS4", "space_group": "Fd-3m", "property": "the band gap in LAK, TASK, mTASK or HLE17, semilocal stand-ins for a hybrid", "method": {"name": "a meta-GGA made for gaps, starting from the crystal as relaxed in r²SCAN", "program": "VASP 6.6.1", "settings": {"functional": "TASK"}, "in_general": "Each meta-GGA is self-consistent on the ground state's structure and magnetic order, without spin–orbit coupling. Against measured gaps, our mean signed errors for s–p semiconductors and for insulators over 4.5 eV were: TASK +0.1 and −0.5 eV, mTASK +0.4 and +0.5, LAK −0.2 and −2.4, HLE17 −0.3 and −1.7, and r²SCAN −0.6 and −2.5. All were low for oxides with empty d shells, and TASK averaged −0.7 in oxides and fluorides. VASP gives the levels, and our own scripts find the band edges. Any check in GPAW calls Libxc through a wrapper of our own for LAK and HLE17, and makes some of its PAW files afresh.", "caveats": ["The ground state's runs didn't search the filling of the open d or f shell, so a state of lower energy, perhaps with a gap, may have been missed."]}, "values": {"band_gap_in_TASK_in_eV": null, "excess_of_the_least_direct_gap_over_the_band_gap_in_TASK_in_eV": null}, "structure": {"origin_choice": 2, "cell": {"a": 11.12}, "sites": [["Yb", "16c", 0, 0, 0], ["Cd", "8b", 0.375, 0.375, 0.375], ["S", "32e", 0.2424, 0.2424, 0.2424]], "relaxed_in": "r²SCAN", "starting_structure": "a calculated one from the Materials Project"}, "notes_on_the_results": {"notes": ["Band gap in TASK, by VASP, on the structure and in the magnetic order that r²SCAN gave: not settled, since the electrons did not reach self-consistency. VASP's last run ended with a residual of 0.0294 in the density, where under 0.02 is needed."]}, "run_times": {"this_calculation": ["VASP, TASK ground state and band-edge search, including its r²SCAN start, with its SCF unconverged (14 atoms, 75 k-points, spin-polarised): 3.2 h on 16 vCPUs (Intel Xeon)."]}}